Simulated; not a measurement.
{"series": "Exchange of hydroxide, oxide or water for H₃PO₄, to give Zr(IV) with n × phosphate, at a net charge of +2", "what_changes": "the number of ligands, n", "about": "These values are gathered from the members' own records, and the series may have further members that aren't given here. A pair of members is compared in the methods that have both. The methods disagree on it if two put it in opposite orders, each by more than any stated margin, and it's otherwise too close to tell if one is within that margin. Signs are counted likewise. A percentage is null where the mean size is within the margin. Agreement between methods doesn't show that they're right.", "quantities": [{"quantity": "log₁₀ K of exchange, with 12 outer waters", "methods_and_checks": ["Single points in def2-TZVPD and SMD water, with any CCSD(T) in a local approximation (DLPNO) and near its basis limit, on B3LYP-D4's structures and vibrations of the lowest forms that a learned potential proposed, at 25 °C. Any CCSD(T) has ωB97M-V's outer waters. All methods share their arrangements, which scatter by about 6 kJ/mol a solute, so small differences between members may be chance. We found too few measured constants of this sort to check it. As a rough guide, this is the check of our binding constants. Against 553 binding constants that were measured, or follow from measured constants, ωB97M-V's values with 12 outer waters were 2.5 powers of ten off on average (50% of their mean size), with a mean error of +1.8."], "members": [{"member": "n = 1", "note": "[Zr(OH)₂(H₂O)₆]²⁺ + H₃PO₄ ⇌ [Zr(H₂PO₄)(OH)(H₂O)₆]²⁺ + H₂O.", "ωB97M-V": 2.9, "PBE0-D3(BJ)": 3.5, "r²SCAN-D4": 1.4}, {"member": "n = 2", "note": "[Zr(H₂PO₄)(OH)(H₂O)₆]²⁺ + H₃PO₄ ⇌ [Zr(H₂PO₄)₂(H₂O)₆]²⁺ + H₂O.", "ωB97M-V": 3.3, "PBE0-D3(BJ)": 2.1, "r²SCAN-D4": 0.6}], "agreement": {"margin": 0.5, "all methods": {"on_each_member's_sign": {"agree": 2, "disagree": 0}, "on_each_pair's_order": {"agree": 0, "disagree": 0, "too_close_to_tell": 1}}, "PBE0-D3(BJ) against ωB97M-V": {"on_each_member's_sign": {"agree": 2, "disagree": 0}, "on_each_pair's_order": {"agree": 0, "disagree": 0, "too_close_to_tell": 1}, "mean_difference": -0.3, "mean_absolute_difference_as_percent_of_the_mean_size": 29.0, "mean_absolute_difference_in_changes_between_members_as_percent_of_their_mean_size": null}, "r²SCAN-D4 against ωB97M-V": {"on_each_member's_sign": {"agree": 2, "disagree": 0}, "on_each_pair's_order": {"agree": 0, "disagree": 0, "too_close_to_tell": 1}, "mean_difference": -2.1, "mean_absolute_difference_as_percent_of_the_mean_size": 67.7, "mean_absolute_difference_in_changes_between_members_as_percent_of_their_mean_size": null}}}, {"quantity": "log₁₀ K of exchange, with no outer waters", "methods_and_checks": ["Single points in def2-TZVPD and SMD water, with any CCSD(T) in a local approximation (DLPNO) and near its basis limit, on B3LYP-D4's structures and vibrations of the lowest forms that a learned potential proposed, at 25 °C. Each species' form was chosen by ωB97M-V, allowing for outer waters, and so needn't be its lowest without them, or in another method. We found too few measured constants of this sort to check it. As a rough guide, this is the check of our binding constants. Against 553 binding constants that were measured, or follow from measured constants, ωB97M-V's values with no outer waters were 9.3 powers of ten off on average (185% of their mean size), with a mean error of +9.3."], "members": [{"member": "n = 1", "note": "[Zr(OH)₂(H₂O)₆]²⁺ + H₃PO₄ ⇌ [Zr(H₂PO₄)(OH)(H₂O)₆]²⁺ + H₂O.", "ωB97M-V": 6.4, "PBE0-D3(BJ)": 6.8, "r²SCAN-D4": 5.9, "LC-ωPBE-D3(BJ)": 7.2}, {"member": "n = 2", "note": "[Zr(H₂PO₄)(OH)(H₂O)₆]²⁺ + H₃PO₄ ⇌ [Zr(H₂PO₄)₂(H₂O)₆]²⁺ + H₂O.", "ωB97M-V": 7.9, "PBE0-D3(BJ)": 9.0, "r²SCAN-D4": 8.0, "LC-ωPBE-D3(BJ)": 9.4}], "agreement": {"margin": 0.5, "all methods": {"on_each_member's_sign": {"agree": 2, "disagree": 0}, "on_each_pair's_order": {"agree": 1, "disagree": 0}}, "PBE0-D3(BJ) against ωB97M-V": {"on_each_member's_sign": {"agree": 2, "disagree": 0}, "on_each_pair's_order": {"agree": 1, "disagree": 0}, "mean_difference": 0.75, "mean_absolute_difference_as_percent_of_the_mean_size": 10.5, "mean_absolute_difference_in_changes_between_members_as_percent_of_their_mean_size": 46.7}, "r²SCAN-D4 against ωB97M-V": {"on_each_member's_sign": {"agree": 2, "disagree": 0}, "on_each_pair's_order": {"agree": 1, "disagree": 0}, "mean_difference": -0.2, "mean_absolute_difference_as_percent_of_the_mean_size": 4.2, "mean_absolute_difference_in_changes_between_members_as_percent_of_their_mean_size": 40.0}, "LC-ωPBE-D3(BJ) against ωB97M-V": {"on_each_member's_sign": {"agree": 2, "disagree": 0}, "on_each_pair's_order": {"agree": 1, "disagree": 0}, "mean_difference": 1.15, "mean_absolute_difference_as_percent_of_the_mean_size": 16.1, "mean_absolute_difference_in_changes_between_members_as_percent_of_their_mean_size": 46.7}}}, {"quantity": "the product's shortest bond from the centre to that ligand, in Å", "methods_and_checks": ["B3LYP-D4 in C-PCM water, with no outer waters. Each species' form was chosen by ωB97M-V, allowing for outer waters, and so needn't be its lowest without them, or in another method."], "members": [{"member": "n = 1", "note": "In [Zr(H₂PO₄)(OH)(H₂O)₆]²⁺.", "B3LYP-D4": 2.083}, {"member": "n = 2", "note": "In [Zr(H₂PO₄)₂(H₂O)₆]²⁺.", "B3LYP-D4": 2.054}]}]}